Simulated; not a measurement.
{"formula": "Y2AlSi2", "space_group": "Immm", "property": "Bader charges", "method": {"name": "r²SCAN, with Bader's analysis of the density", "program": "our DFT code", "known_error": "In our tests on over 100 crystals, our DFT code's and VASP's mean charges of an element differed by 0.01 e in the median, and by about 0.3 e at most, in perchlorates, where our DFT code's match a calculation with all the electrons."}, "notes": ["A Bader charge is not an oxidation state: in a salt it's usually smaller, and in an alloy it also counts how the atoms share the space.", "Our own script averages the atoms' charges, and gives any maximum of the density on a bond between two like atoms of a non-metal or metalloid to those atoms.", "Electrons between the atoms, as in an electride, count as an atom's unless the density has a maximum there."], "structure": {"cell": {"a": 4.082, "b": 5.698, "c": 8.751}, "sites": [["Y", "4i", 0, 0, 0.2899], ["Al", "2b", 0, 0.5, 0.5], ["Si", "4g", 0, 0.2899, 0]], "relaxed_in": "r²SCAN", "starting_structure": "a measured one from the Crystallography Open Database"}, "values": {"mean_charges_e": {"Y": 1.52, "Al": 0.68, "Si": -1.87}, "mean_basin_volumes_Å3": {"Y": 16.3, "Al": 15.7, "Si": 26.7}}, "ground_state": {"method": "r²SCAN", "program": "our DFT code", "energy_above_hull_meV_per_atom": 0, "magnetic_order": "none"}, "run_times": {"this_property": ["Our DFT code, r²SCAN single point with Bader charges (5 atoms, 864 k-points): 8 s on 4 vCPUs (AMD EPYC)."]}}